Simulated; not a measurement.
{"formula": "Co", "space_group": "P6_3/mmc", "property": "magnetic ground state among collinear orders", "method": {"name": "r²SCAN", "program": "dft", "known_error": "On metals of V to Ni other than oxides and halides in our tests, it told rightly whether a magnet has a net moment or is an antiferromagnet in 82 of 96, made strong magnets' net moments 14% too large on average, and gave moments to 13 of 22 that have no magnetic order. Its competing phases and elements may have used any of our builds. Put on one zero, their energies agreed within 0.13 meV per atom in nine of ten, but about one magnetic run in fifty ended in another state."}, "notes": ["The moments are spins alone, and a site's is that within a sphere whose radius is about 0.4 of its atom's shortest bond.", "A label such as Co1 counts that element's sites, in the structure's order.", "Moments that are too large can reverse the polarisation's sign, as they do in iron.", "A crystal with this formula and space group has been made, but this one began from another, predicted structure, and needn't have the same arrangement of atoms.", "In our tests r²SCAN made most magnetic metals' net moments too large, a few by over half. A weak moment can be several times too large, and even a large one may not be real."], "caution": "Some of these results are doubtful; see the notes after them.", "structure": {"cell": {"a": 2.472, "c": 8.072}, "sites": [["Co", "2a", 0, 0, 0], ["Co", "2c", "1/3", "2/3", 0.25]], "relaxed_in": "r²SCAN", "starting_structure": "a calculated one from the Alexandria database"}, "values": {"magnetic_order": "ferromagnetic", "kind_of_order_is_decided_in_this_method": true, "net_moment_μB_per_formula_unit": 1.78, "magnetisation_T": 1.94, "site_moments_μB": {"Co1": 1.89, "Co2": 1.92}, "spin_polarisation_at_fermi_level_percent": -59, "list_of_orders": [{"order": "parallel spins", "energy_meV_per_magnetic_atom": 0}, {"order": "spins opposed in half of the Co1–Co2 pairs at 2.47 Å, none of the Co1–Co1 pairs at 2.48 Å and none of the Co2–Co2 pairs at 4.28 Å", "energy_meV_per_magnetic_atom": 165}, {"order": "spins opposed in half of the Co1–Co2 pairs at 2.47 Å, none of the Co1–Co1 pairs at 2.48 Å and half of the Co2–Co2 pairs at 4.28 Å", "energy_meV_per_magnetic_atom": 182}, {"order": "spins opposed in all of the Co1–Co2 pairs at 2.47 Å, none of the Co1–Co1 pairs at 2.48 Å and none of the Co2–Co2 pairs at 4.28 Å", "energy_meV_per_magnetic_atom": 321}]}, "measured": ["Measured on Co (hcp, P63/mmc): saturation magnetisation 1.8 T.", "Measured on Co (hexagonal, P63/mmc): saturation magnetisation 1.759 T.", "Measured on Co (phase not stated): saturation moment per atom 1.72 μB (saturation moment).", "Measured on Co (fcc, Fm-3m): saturation moment per atom 1.7 μB (bulk phase value).", "Measured on Co (hexagonal): saturation moment per atom 1.715 μB (saturation moment at 0 K)."], "ground_state": {"method": "r²SCAN", "program": "dft", "energy_above_hull_meV_per_atom": 23}, "notes_on_the_results": {"notes": ["By their coarse meshes of k-points, the list's energies can be several meV off.", "The polarisation is averaged over about 0.1 eV, and is negative since it favours the minority spin.", "The crystal lies 23 meV per atom above another structure of this formula, one from the Materials Project in space group Im-3m.", "This is the lowest state found from nine collinear starts. The list's distances and energies, per Co, are from rougher runs with fewer k-points, on the structure relaxed from parallel spins. With the two compared states relaxed and with the full k-points, the best other state lies 147 meV per Co higher. The list leaves out further states, from +297 up.", "The best other state has relaxed into a structure that differs from the ground state's by a strain of up to 3.2% and shifts of up to 0.06 Å. A start with parallel spins that is relaxed from there reaches no clearly lower form."]}}